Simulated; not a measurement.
{"formula": "CsRb2AuO", "space_group": "P4/mmm", "property": "Mössbauer parameters", "of": {"nucleus": "197Au"}, "method": {"name": "r²SCAN+rVV10", "program": "dft", "known_error": "Those of linear gold(I) were 11 to 38% too small, and those of square-planar gold(III) up to 1.9 mm/s off, most of all where the measured one is near zero."}, "notes": ["Spin–orbit coupling is left out, which can move the gradients at and beside Au. In our tests it moved some heavy elements' by next to nothing, and Bi's in Bi₂Se₃ by over half.", "The line was fitted to shifts from −1.47 to +2.45 mm/s, so one outside that range may be further off."], "caution": "The crystal's structure or ground state is in some doubt; see the notes after the results.", "structure": {"cell": {"a": 5.458, "c": 5.707}, "sites": [["Cs", "1a", 0, 0, 0], ["Rb", "2e", 0, 0.5, 0.5], ["Au", "1c", 0.5, 0.5, 0], ["O", "1b", 0, 0, 0.5]], "relaxed_in": "r²SCAN+rVV10", "starting_structure": "a calculated one from the Alexandria database"}, "values": {"sites": {"Au": {"isomer_shift_mm_per_s": null, "quadrupole_splitting_mm_per_s": -0.06, "Vzz_1e21_V_per_m2": -0.6, "asymmetry": 0, "Vzz_axis": "along c"}}}, "ground_state": {"method": "r²SCAN+rVV10", "program": "dft", "energy_above_hull_meV_per_atom": 56, "magnetic_order": "none"}, "notes_on_the_results": {"notes": ["The parameters are for atoms at rest. Velocities are for the γ ray of 77.3 keV. The splitting has the sign of eQVzz, for the ground level's tabulated quadrupole moment Q of +547 mb (Stone, IAEA, INDC(NDS)-0833, 2021).", "At Au the isomer shift comes out as +7.66 mm/s.", "At Au, a coarser mesh of k-points changes the quadrupole splitting by 0.01 mm/s.", "By Löwdin's projections in the DFT code, Au's d orbitals hold 9.91 electrons, and dxy + dx²−y² − (dxz + dyz)/2 − dz² is −0.02, with z along the axis of Vzz. These counts move charge from anions to cations, so they compare only between sites with like neighbours, and to about 0.03 electron. A positive imbalance makes Vzz more positive, but uneven p orbitals, which aren't counted, often outweigh it.", "The isomer shift is against a source in Pt, from the density at the nucleus by a straight line that is fitted to the measured shifts of 12 sites. It misses those by nearly a fifth of their range, so the shift isn't given as a value.", "The remaining notes are on the crystal's structure and ground state.", "The ground state's bands, in r²SCAN+rVV10, touch or overlap only slightly, and that functional can close a real gap."]}, "run_times": {"this_property": ["r²SCAN+rVV10 single point with electric field gradients (5 atoms, 2,304 k-points): 67 s on 4 vCPUs (Intel Xeon).", "r²SCAN+rVV10 single point with electric field gradients on a coarser k-mesh as a check (5 atoms, 1,134 k-points): 11 s on 4 vCPUs (Intel Xeon).", "r²SCAN+rVV10 single point (5 atoms, 588 k-points): 28 s on 4 vCPUs (Intel Xeon).", "Together these used 7.1 vCPU-minutes."]}}